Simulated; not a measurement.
{"title": "Si in place of As, by its depth in GaAs(111)B-2×2", "sort": "surface segregation", "process": "epitaxy on GaAs from the vapour, or its doping, pretreatment or contamination", "equation": "Si (deep) + As (shallow) → Si (shallow) + As (deep)", "surface": "GaAs(111)B-2×2: one As trimer and one rest atom in each 2×2 unit. It is clean.", "series": [{"series": "surface segregation, as its sublattice changes (dopant: Si; crystal: GaAs; face: (111)B-2×2; cover: none)", "what_changes": "its sublattice", "here": "anion sites"}, {"series": "surface segregation, as the dopant changes (its sublattice: anion sites; crystal: GaAs; face: (111)B-2×2; cover: none)", "what_changes": "the dopant", "here": "Si"}, {"series": "surface segregation, as the face changes (dopant: Si; its sublattice: anion sites; crystal: GaAs; cover: none)", "what_changes": "the face", "here": "(111)B-2×2"}], "method": {"slab": "The slab has 10 atomic layers, and was built at the bulk's r²SCAN+rVV10 lattice constants. Its lowest two layers are held, as is the underside's ending of H on three dangling bonds in four and AsH₃ on the fourth. The top's reconstruction and cover were chosen, and weren't tested against others. The dopant was relaxed from the lattice's sites, and from those with four neighbours in the lattice also with one bond stretched. No other form, such as an interstitial, was searched for. For this record DFT relaxed all but the 45 held atoms of the slab's 150 (Ga₆₀SiAs₇₁H₁₈), in a periodic cell of 13.83 by 13.83 Å at 60° (1.66 nm²) that is 32.5 Å high.", "dft": "Plane-wave PAW DFT in our DFT code, with a cutoff of 510 eV (around which the plane waves fade out), a 2×2 mesh of k-points shifted from Γ by 0.5 and 0.5 of a step, Gaussian smearing of 0.02 eV and a dipole correction. Structures were converged on r²SCAN+rVV10's own forces, to 0.03 eV/Å unless a doubt says otherwise, by our optimiser, in which a learned potential only chooses the next point. Each energy is then a single point with a search for lower electronic states, magnetic ones included. The values in HSE06-D3(BJ), rev-vdW-DF2, RPBE and ωB97M-V are such single points on r²SCAN+rVV10's structures, and not those methods' own minima or saddles. RPBE has no dispersion term, so can put a state that dispersion binds, as it does a large adsorbed molecule, far too high.", "search": "Each slab was relaxed by DFT from the built lattice, with no search for rebuilt forms, so a lower form may exist.", "warnings": "The optimiser's points go through the program's interface for dynamics, which can warn of a trajectory's energy whenever the search jumps to an unrelated structure. A real change of electronic state at a given structure shows against its single point, and is then listed as a doubt."}, "known_errors": ["This sort of step missed our check against measurements. Against 6 measured segregation enthalpies on Si(001) and Ge(001), r²SCAN+rVV10 was off by 0.29 eV on average (53% of their mean size), and too low in 4. On the same structures the error was 0.30 eV (53%) in HSE06-D3(BJ), 0.26 eV (47%) in rev-vdW-DF2, 0.28 eV (51%) in RPBE. Of 9 differences over 0.3 eV between those cases, r²SCAN+rVV10 had the right sign in 8, and was off by 0.39 eV (72%) on average. The references are all one laboratory's, from growth that may not have reached equilibrium, and no compound was checked.", "On our structures, mostly of non-metals, VASP's single points repeated 133 of r²SCAN+rVV10's barriers to 0.008 eV on average (1% of their mean size), and 159 reaction energies to 0.012 eV (1%). A finer k-mesh moved such values by under 0.01 eV on average (under 1%), and by 0.17 eV at most.", "Segregation energies can depend more on the k-mesh than that average, where the dopant gives a carrier. A dopant can also give its carrier to the surface's own states, and its energy then needn't have levelled off by the deep reference's layer.", "Energies are electronic ones, extrapolated to no smearing, with no zero-point, thermal or entropy terms and no spin–orbit coupling. They hold for this slab and coverage, and the slab's size wasn't varied for this case."], "values": [{"quantity": "segregation energy to an adatom's place", "definition": "The neutral slab's energy with the Si atom there, less that with it in the fifth atomic layer, so it's negative where the shallower site is favoured. There is one Si atom to 166 Å² of the face, so neither state is the dilute bulk's. Where a layer has several such sites, the lowest counts.", "eV": {"r²SCAN+rVV10": -0.38, "HSE06-D3(BJ)": -0.73, "rev-vdW-DF2": 0.03, "RPBE": 0.02}, "agreement": "The slab's 3 methods with dispersion lie on both sides of zero, and span 0.76 eV, or 200% of r²SCAN+rVV10's value."}, {"quantity": "segregation energy to the top atomic layer (a site that bears an adatom)", "definition": "As for the value before, at this site.", "eV": {"r²SCAN+rVV10": -0.13, "HSE06-D3(BJ)": -0.16, "rev-vdW-DF2": -0.07, "RPBE": -0.1}, "agreement": "The slab's 3 methods with dispersion agree on the sign, and span 0.09 eV, or 69% of r²SCAN+rVV10's value. RPBE, without dispersion, has the same sign as r²SCAN+rVV10."}, {"quantity": "segregation energy to the top atomic layer (a threefold site)", "definition": "As for the value before, at this site.", "eV": {"r²SCAN+rVV10": 0.15, "HSE06-D3(BJ)": -0.18, "rev-vdW-DF2": 0.49, "RPBE": 0.51}, "agreement": "The slab's 3 methods with dispersion disagree on the sign, and span 0.67 eV, or 447% of r²SCAN+rVV10's value. RPBE, without dispersion, has the same sign as r²SCAN+rVV10."}, {"quantity": "segregation energy to the third atomic layer", "definition": "As for the value before, at this site.", "eV": {"r²SCAN+rVV10": 0.03, "HSE06-D3(BJ)": 0.02, "rev-vdW-DF2": 0.03, "RPBE": 0.02}, "agreement": "The slab's 3 methods with dispersion agree on the sign, and span 0.01 eV."}], "notes": ["In HSE06-D3(BJ) the total moment of 3 of the states doesn't fit the number of electrons, since levels are partly filled over the k-points. A state with a gap may lie lower in that method."], "states": {"about": "All of these are r²SCAN+rVV10's, unless a key names another method. An atom's number is its place in the cell, and a bonded neighbour is any atom within about 1.3 times the sum of the covalent radii, which at a saddle can be a mere contact. Bader's charges are left out where their basins were doubtful, and on a slab with covalent bonds between like atoms, where their signs can mislead. Löwdin's are on another scale, and are too positive by the electrons that their orbitals miss, as their mean shows. Atoms' moments are Hirshfeld's. A slab's gap and edges are those of the whole thin slab at its k-points, surface states and underside included, so they aren't the material's own. Those points omit Γ, so they can overstate even the slab's gap, and serve only to compare states. The dipole is the whole cell's, and is positive where its positive end is on top.", "each": [{"state": "Si in an adatom's place", "formula": "Ga₆₀SiAs₇₁H₁₈", "forms_relaxed_by_dft": 1, "bonded_neighbours_Å": {"Si147": "As7 2.36, As146 2.37, As145 2.37"}, "loewdin_charges_e": {"Si147": 0.23, "mean of all atoms": 0.03}, "moments_muB": {"cell": 1.0, "Si147": 0.57}, "gap_eV": {"r²SCAN+rVV10": 0.93, "HSE06-D3(BJ)": 1.23}, "band_edges_from_the_vacuum_eV": {"r²SCAN+rVV10": {"highest_filled": -5.25, "lowest_empty": -4.32}, "HSE06-D3(BJ)": {"highest_filled": -5.42, "lowest_empty": -4.19}}, "dipole_e_Å": -1.56, "positions_Å": "As7 8.09 5.96 22.70; As145 8.50 2.68 25.04; As146 10.72 3.96 25.04; Si147 8.62 5.04 24.81"}, {"state": "Si in the top atomic layer (a site that bears an adatom)", "formula": "Ga₆₀SiAs₇₁H₁₈", "forms_relaxed_by_dft": 2, "bonded_neighbours_Å": {"Si7": "Ga18 2.39, Ga19 2.41, Ga21 2.41, As147 2.40"}, "loewdin_charges_e": {"Si7": 0.04, "mean of all atoms": 0.03}, "gap_eV": {"r²SCAN+rVV10": 0.0, "HSE06-D3(BJ)": 0.0}, "dipole_e_Å": -1.76, "positions_Å": "Si7 8.13 5.89 22.81; Ga18 9.19 4.05 21.72; Ga19 5.79 5.81 22.21; Ga21 9.37 7.87 22.20; As147 8.52 5.21 25.08"}, {"state": "Si in the top atomic layer (a threefold site)", "formula": "Ga₆₀SiAs₇₁H₁₈", "forms_relaxed_by_dft": 1, "bonded_neighbours_Å": {"Si5": "Ga15 2.36, Ga19 2.36, Ga17 2.36"}, "loewdin_charges_e": {"Si5": 0.0, "mean of all atoms": 0.03}, "moments_muB": {"cell": 1.0, "Si5": 0.63}, "gap_eV": {"r²SCAN+rVV10": 1.22, "HSE06-D3(BJ)": 1.57}, "band_edges_from_the_vacuum_eV": {"r²SCAN+rVV10": {"highest_filled": -5.18, "lowest_empty": -3.96}, "HSE06-D3(BJ)": {"highest_filled": -5.34, "lowest_empty": -3.77}}, "dipole_e_Å": -1.52, "positions_Å": "Si5 4.61 3.99 22.98; Ga15 5.72 2.08 22.16; Ga17 2.40 3.99 22.15; Ga19 5.72 5.91 22.16"}, {"state": "Si in the third atomic layer", "formula": "Ga₆₀SiAs₇₁H₁₈", "forms_relaxed_by_dft": 4, "bonded_neighbours_Å": {"Si31": "Ga43 2.38, Ga45 2.38, Ga41 2.40, Ga19 2.40"}, "loewdin_charges_e": {"Si31": -0.05, "mean of all atoms": 0.03}, "gap_eV": {"r²SCAN+rVV10": 0.0, "HSE06-D3(BJ)": 0.0}, "dipole_e_Å": -1.66, "positions_Å": "Ga19 5.66 5.80 22.08; Si31 5.76 5.98 19.68; Ga41 6.84 4.05 18.75; Ga43 3.57 5.93 18.75; Ga45 6.90 7.91 18.87"}, {"state": "Si in the fifth atomic layer", "formula": "Ga₆₀SiAs₇₁H₁₈", "forms_relaxed_by_dft": 4, "bonded_neighbours_Å": {"Si57": "Ga71 2.38, Ga69 2.38, Ga45 2.39, Ga67 2.40"}, "loewdin_charges_e": {"Si57": -0.04, "mean of all atoms": 0.03}, "gap_eV": {"r²SCAN+rVV10": 0.0, "HSE06-D3(BJ)": 0.0}, "dipole_e_Å": -1.58, "positions_Å": "Ga45 6.92 7.98 18.76; Si57 6.91 7.99 16.38; Ga67 8.04 6.05 15.53; Ga69 4.70 7.97 15.50; Ga71 8.05 9.90 15.54"}]}, "run_times": ["r²SCAN+rVV10 relaxation in our DFT code, with the learned potential PET-MAD choosing the steps, 12 runs (150 atoms): 695 to 3,605 s each on 32 vCPUs (AMD EPYC, Intel Xeon).", "r²SCAN+rVV10 single point in our DFT code, with a search for lower electronic states, 12 runs (150 atoms): 342 to 2,293 s each on 32 vCPUs (AMD EPYC, Intel Xeon).", "rev-vdW-DF2 single point in our DFT code, with a search for lower electronic states, 5 runs (150 atoms): 171 to 426 s each on 32 vCPUs (AMD EPYC, Intel Xeon).", "RPBE single point in our DFT code, with a search for lower electronic states, 5 runs (150 atoms): 265 to 1,563 s each on 32 vCPUs (AMD EPYC, Intel Xeon).", "HSE06-D3(BJ) single point in our DFT code, with a search for lower electronic states, 5 runs (150 atoms): 56 to 58 s each on one H100.", "ωB97M-V single point in our DFT code, with a search for lower electronic states (150 atoms): 191 s on one H100."]}